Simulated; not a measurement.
{"case": "Zn in place of Al, Ga or In at the interface of In₀.₅Al₀.₅As on In₀.₅Ga₀.₅As(001)", "method": "The results below are calculated by density functional theory, and not measured. Each follows the name of its functional. The learned potential PET-MAD relaxed 144 starting structures. From its lowest and displacements of the best, r²SCAN in our DFT code (PAW, 500 eV, Gaussian smearing of 0.1 eV) relaxed 23 to 0.02 eV/Å on a shifted 3×3 k-mesh, and gave the listed sites' values on 7×7. The cell keeps the clean superlattice's size. HSE06, also in our DFT code, ran on the whole cell at r²SCAN's structures. Its value is its difference from r²SCAN on 2×2, added to r²SCAN's. Taking that on 2×2 with another shift instead moves the energies and shifts that are given by up to 0.01 eV. For 4 of HSE06's sites our DFT code warned that a state with a gap or unpaired electrons might lie lower, which wasn't pursued. Band edges are the bulk crystal's in the same functional, placed in the cell by the potential at its atoms. For the lower density, only each region's lowest site, and any undistorted rival of a distorted one, were relaxed again by r²SCAN in a wider cell, with spin where they had it and values on 4×4. The meshes leave a change of under about 0.03 eV between the densities unresolved. A site has spin only where a moment is given. Nothing has spin–orbit coupling.", "check_against_measurements": "Eight partition energies, of B, P and As between Si or Ge and SiGe and of Be and Zn at junctions on GaAs and InP, were compared with values worked out from measured concentrations, after scaling to the measured alloy where that differed. r²SCAN had the preferred side right in all eight and missed them by 0.05 eV (root mean square), and HSE06 by 0.07 eV, against 0.12 eV for guessing no preference. Arsenic was tested only against Ge, and the values on Si are means over two ordered alloys, of which that with 25% Ge gave P no preference. No measurement tested the segregation energies to the interface itself, the shifts, the offsets, any interstitial, any other dopant or host, or any other sort of junction.", "numerical_checks": "In 13 cases at such junctions, r²SCAN single points in VASP came within 0.02 eV of our DFT code's for one segregation energy each and any shift, and a finer k-mesh moved those by up to 0.02 eV. A longer search found no lower site for that energy. In eight more, with Li, Na, Cu, Br, Tl, Pb, Sc and Cd, r²SCAN in VASP came within 0.03 eV.", "limits": "This is one ordered interface at 0 K, with one dopant atom in each cell. It has no steps, dislocations, vacancies, clusters or second phases, which can dominate a real sample, and nothing tests whether so much of the dopant would dissolve.", "interface": "Calculated figures here are r²SCAN's, unless another method is named. The cell is a coherent (001) superlattice of 29 Å of In₀.₅Ga₀.₅As and 29 Å of In₀.₅Al₀.₅As, in the zinc-blende structure, at r²SCAN's lattice constant of In₀.₅Ga₀.₅As (a = 5.890 Å). The In₀.₅Al₀.₅As is stretched by 0.1% in the plane. The In₀.₅Ga₀.₅As is an ordered stand-in for the random alloy, in which every As has two In and two Ga neighbours. Its cations have the CuAu order, along an axis in the interface's plane. The In₀.₅Al₀.₅As is an ordered stand-in for the random alloy, in which every As has two In and two Al neighbours. Its cations have the CuAu order, along an axis in the interface's plane. The two crystals share a plane of As at each interface, which is counted with the crystal below it. The atoms and the period were relaxed in r²SCAN from the ideal lattice's sites. No intermixed or stepped interface was tried, and there are no dislocations.", "definitions": "The segregation energy is that of the cell with Zn on the lowest site found at the interface, less that with it on the lowest found in one side's interior, both in place of Al, Ga or In. It is negative where the dopant prefers the interface, which reaches from about 4.6 Å under the boundary to 3.7 Å over it. The boundary is the height at which In₀.₅Ga₀.₅As, below, meets In₀.₅Al₀.₅As. The energies in sites count from that lowest site at the interface. Every cell is neutral and has one dopant, so in an interior too the dopants form a sheet. Its carriers can pass to the other side, 1 to 2 nm away, so that reference isn't a bulk crystal's at a set Fermi level. The shift is the rise that the dopant gives to the bands of In₀.₅Al₀.₅As against those of In₀.₅Ga₀.₅As, from the electrostatic potential at each side's deep atoms, followed along its slope to the boundary. Only one of the cell's two interfaces is doped. An offset is the edge of In₀.₅Al₀.₅As less that of In₀.₅Ga₀.₅As. Sites that replace different atoms are compared at the chemical potentials that the crystals InAs, GaAs and AlAs set. It wasn't tried in place of As or as an interstitial, where it may lie lower.", "dopant_density_in_1e14_per_cm2": 1.44, "segregation_energy_eV": {"from the interior of In₀.₅Ga₀.₅As": {"r2SCAN": 0.03, "HSE06": 0.03}, "from the interior of In₀.₅Al₀.₅As": {"r2SCAN": -0.15, "HSE06": -0.14}}, "band_offset_shift_eV": {"r2SCAN": null, "HSE06": null}, "lowest_site_at_the_interface": {"relaxed_in": "r2SCAN", "place": "the fourth atomic layer of In₀.₅Ga₀.₅As", "sort": "in place of Ga", "height_over_the_boundary_A": -4.4, "neighbours": "4 As at 2.46 to 2.47 Å", "replaces_atom": 67}, "partition_energy_eV": {"inside In₀.₅Al₀.₅As less inside In₀.₅Ga₀.₅As": {"r2SCAN": 0.18, "HSE06": 0.17}}, "band_offsets_eV": {"r2SCAN": {"clean": {"valence": -0.21, "conduction": 0.67}}, "HSE06": {"clean": {"valence": -0.21, "conduction": 0.61}}}, "at_a_lower_density_in_r2SCAN": {"dopant_density_in_1e14_per_cm2": 0.72, "segregation_energy_eV": {"from the interior of In₀.₅Ga₀.₅As": 0.03, "from the interior of In₀.₅Al₀.₅As": -0.16}, "band_offset_shift_eV": null, "neighbours_at_the_interface": "4 As at 2.47 to 2.48 Å"}, "sites": [{"relaxed_in": "r2SCAN", "place": "the interior of In₀.₅Ga₀.₅As", "sort": "in place of In", "height_over_the_boundary_A": -16.2, "neighbours": "4 As at 2.46 to 2.47 Å", "replaces_atom": 33, "counts_as_the_interface": false, "energy_eV": {"r2SCAN": 0.01}}, {"relaxed_in": "r2SCAN", "place": "the interior of In₀.₅Ga₀.₅As", "sort": "in place of Ga", "height_over_the_boundary_A": -16.2, "neighbours": "4 As at 2.46 Å", "replaces_atom": 35, "counts_as_the_interface": false, "energy_eV": {"r2SCAN": -0.03, "HSE06": -0.03}}, {"relaxed_in": "r2SCAN", "place": "the eighth atomic layer of In₀.₅Ga₀.₅As", "sort": "in place of Ga", "height_over_the_boundary_A": -10.3, "neighbours": "4 As at 2.46 Å", "replaces_atom": 51, "counts_as_the_interface": false, "energy_eV": {"r2SCAN": -0.03}}, {"relaxed_in": "r2SCAN", "place": "the fourth atomic layer of In₀.₅Ga₀.₅As", "sort": "in place of Ga", "height_over_the_boundary_A": -4.4, "neighbours": "4 As at 2.46 to 2.47 Å", "replaces_atom": 67, "counts_as_the_interface": true, "energy_eV": {"r2SCAN": 0.0, "HSE06": 0.0}, "band_offset_shift_eV": {"r2SCAN": null, "HSE06": null}}, {"relaxed_in": "r2SCAN", "place": "the fourth atomic layer of In₀.₅Ga₀.₅As", "sort": "in place of In", "height_over_the_boundary_A": -4.4, "neighbours": "4 As at 2.46 to 2.47 Å", "replaces_atom": 65, "counts_as_the_interface": true, "energy_eV": {"r2SCAN": 0.04}, "band_offset_shift_eV": {"r2SCAN": null}}, {"relaxed_in": "r2SCAN", "place": "the second atomic layer of In₀.₅Ga₀.₅As", "sort": "in place of Ga", "height_over_the_boundary_A": -1.5, "neighbours": "4 As at 2.46 to 2.47 Å", "replaces_atom": 75, "counts_as_the_interface": true, "energy_eV": {"r2SCAN": 0.03, "HSE06": 0.03}, "band_offset_shift_eV": {"r2SCAN": null, "HSE06": null}}, {"relaxed_in": "r2SCAN", "place": "the second atomic layer of In₀.₅Ga₀.₅As", "sort": "in place of In", "height_over_the_boundary_A": -1.5, "neighbours": "4 As at 2.47 Å", "replaces_atom": 73, "counts_as_the_interface": true, "energy_eV": {"r2SCAN": 0.08}, "band_offset_shift_eV": {"r2SCAN": null}}, {"relaxed_in": "r2SCAN", "place": "the interior of In₀.₅Al₀.₅As", "sort": "in place of Al", "height_over_the_boundary_A": 13.2, "neighbours": "4 As at 2.47 Å", "replaces_atom": 115, "counts_as_the_interface": false, "energy_eV": {"r2SCAN": 0.15, "HSE06": 0.14}}, {"relaxed_in": "r2SCAN", "place": "the interior of In₀.₅Al₀.₅As", "sort": "in place of In", "height_over_the_boundary_A": 13.2, "neighbours": "4 As at 2.47 to 2.48 Å", "replaces_atom": 113, "counts_as_the_interface": false, "energy_eV": {"r2SCAN": 0.21}}], "change_in_an_electrons_potential_energy": {"about": "In r²SCAN, with the dopant on that lowest site: the median over the other atoms in slices of 4 Å, against the deep atoms of In₀.₅Ga₀.₅As.", "height_over_the_boundary_A": [-26, -22, -18, -14, -10, -6, -2, 1, 6, 10, 14, 18, 22, 26, 29], "eV": [-0.04, -0.04, -0.03, 0.0, 0.07, 0.19, 0.23, 0.15, 0.08, 0.05, 0.03, 0.01, -0.01, -0.03, -0.04]}, "why_null": ["For r²SCAN's shift, HSE06's shift, the lower density's shift and a shift in sites: the doped cell has a partly filled band or bent bands, so that the shift depends on where it's read."], "structures": {"about": "Cartesian positions in Å, both relaxed in r²SCAN. The doped one has the lowest site at the interface, and began from PET-MAD's relaxed structure. Atoms count from 1.", "cell": [[8.3297, 0.0, 0.0], [0.0, 8.3297, 0.0], [0.0, 0.0, 58.8056]], "boundary_z": 28.64, "clean": ["In -0.001 0.000 0.704", "In 4.164 4.165 0.704", "Ga 4.164 0.000 0.711", "Ga -0.001 4.165 0.711", "As 2.163 -0.084 2.178", "As 6.328 4.081 2.178", "As 6.165 0.085 2.178", "As 2.000 4.249 2.178", "In 2.082 2.082 3.646", "In 6.247 6.247 3.646", "Ga 2.082 6.247 3.648", "Ga 6.247 2.082 3.648", "As 4.247 1.999 5.118", "As 0.082 6.164 5.118", "As 4.082 6.330 5.118", "As -0.083 2.166 5.118", "In -0.001 0.000 6.588", "In 4.164 4.165 6.588", "Ga 4.164 0.000 6.588", "Ga -0.001 4.165 6.588", "As 2.165 -0.083 8.059", "As 6.330 4.082 8.059", "As 6.164 0.083 8.059", "As 1.999 4.248 8.059", "In 2.082 2.082 9.529", "In 6.247 6.247 9.529", "Ga 2.082 6.247 9.529", "Ga 6.247 2.082 9.529", "As 4.247 1.999 11.000", "As 0.082 6.164 11.000", "As 4.081 6.330 11.000", "As -0.084 2.165 11.000", "In 0.000 0.000 12.470", "In 4.164 4.165 12.470", "Ga 4.164 0.000 12.470", "Ga -0.001 4.165 12.470", "As 2.165 -0.083 13.941", "As 6.330 4.082 13.941", "As 6.164 0.083 13.941", "As 1.999 4.248 13.941", "In 2.082 2.082 15.411", "In 6.247 6.247 15.411", "Ga 2.082 6.247 15.411", "Ga 6.247 2.082 15.411", "As 4.247 1.999 16.882", "As 0.082 6.164 16.882", "As 4.081 6.330 16.882", "As -0.084 2.165 16.882", "In -0.001 0.000 18.353", "In 4.164 4.165 18.353", "Ga 4.164 0.000 18.352", "Ga -0.001 4.165 18.352", "As 2.165 -0.083 19.823", "As 6.330 4.082 19.823", "As 6.164 0.083 19.823", "As 1.999 4.248 19.823", "In 2.082 2.083 21.294", "In 6.247 6.247 21.294", "Ga 2.082 6.247 21.293", "Ga 6.247 2.082 21.293", "As 4.248 2.000 22.764", "As 0.083 6.165 22.764", "As 4.081 6.330 22.764", "As -0.084 2.165 22.764", "In -0.001 0.000 24.235", "In 4.164 4.165 24.235", "Ga 4.164 0.000 24.233", "Ga -0.001 4.165 24.233", "As 2.166 -0.081 25.704", "As 6.331 4.083 25.704", "As 6.162 0.082 25.704", "As 1.997 4.246 25.704", "In 2.082 2.083 27.178", "In 6.247 6.247 27.178", "Ga 2.082 6.247 27.171", "Ga 6.247 2.082 27.170", "As 4.251 1.997 28.646", "As 0.086 6.162 28.646", "As 4.077 6.333 28.646", "As -0.088 2.168 28.646", "In -0.001 0.000 30.116", "In 4.164 4.165 30.116", "Al 4.164 0.000 30.113", "Al -0.001 4.165 30.113", "As 2.172 -0.088 31.584", "As 6.337 4.077 31.584", "As 6.156 0.088 31.584", "As 1.992 4.253 31.585", "In 2.082 2.082 33.056", "In 6.247 6.247 33.056", "Al 2.082 6.247 33.054", "Al 6.247 2.082 33.054", "As 4.254 1.994 34.525", "As 0.089 6.158 34.525", "As 4.074 6.337 34.525", "As -0.091 2.172 34.525", "In -0.001 0.000 35.995", "In 4.164 4.165 35.995", "Al 4.164 0.000 35.994", "Al -0.001 4.165 35.994", "As 2.171 -0.089 37.464", "As 6.336 4.076 37.464", "As 6.157 0.089 37.465", "As 1.992 4.254 37.465", "In 2.082 2.083 38.934", "In 6.247 6.247 38.934", "Al 2.082 6.248 38.934", "Al 6.247 2.083 38.934", "As 4.254 1.994 40.404", "As 0.089 6.158 40.404", "As 4.075 6.337 40.404", "As -0.090 2.172 40.404", "In -0.001 0.000 41.874", "In 4.164 4.165 41.874", "Al 4.164 0.000 41.874", "Al -0.001 4.165 41.874", "As 2.171 -0.089 43.344", "As 6.336 4.076 43.344", "As 6.157 0.090 43.344", "As 1.993 4.254 43.344", "In 2.082 2.083 44.813", "In 6.247 6.248 44.813", "Al 2.082 6.248 44.814", "Al 6.247 2.083 44.814", "As 4.253 1.993 46.283", "As 0.089 6.158 46.283", "As 4.075 6.337 46.283", "As -0.090 2.172 46.283", "In -0.001 0.000 47.753", "In 4.164 4.165 47.753", "Al 4.164 0.000 47.753", "Al -0.001 4.165 47.753", "As 2.171 -0.089 49.223", "As 6.336 4.076 49.223", "As 6.158 0.090 49.223", "As 1.993 4.255 49.223", "In 2.082 2.083 50.692", "In 6.247 6.248 50.692", "Al 2.082 6.248 50.693", "Al 6.247 2.083 50.693", "As 4.253 1.993 52.163", "As 0.088 6.158 52.163", "As 4.075 6.337 52.163", "As -0.090 2.172 52.163", "In -0.001 0.000 53.631", "In 4.164 4.165 53.631", "Al 4.164 0.000 53.634", "Al -0.001 4.165 53.634", "As 2.170 -0.090 55.103", "As 6.334 4.075 55.103", "As 6.159 0.090 55.103", "As 1.994 4.255 55.103", "In 2.082 2.083 56.571", "In 6.247 6.248 56.571", "Al 2.082 6.248 56.575", "Al 6.247 2.083 56.575", "As 4.250 1.996 58.042", "As 0.085 6.160 58.042", "As 4.079 6.334 58.042", "As -0.086 2.170 58.042"], "doped": ["In 0.002 0.007 0.709", "In 4.167 4.172 0.709", "Ga 4.167 0.007 0.716", "Ga 0.002 4.172 0.716", "As 2.166 -0.078 2.184", "As 6.331 4.087 2.185", "As 6.168 0.091 2.184", "As 2.003 4.256 2.185", "In 2.084 2.089 3.654", "In 6.249 6.254 3.654", "Ga 2.084 6.254 3.656", "Ga 6.249 2.089 3.656", "As 4.249 2.006 5.127", "As 0.085 6.171 5.127", "As 4.084 6.337 5.127", "As -0.081 2.172 5.127", "In 0.002 0.007 6.598", "In 4.167 4.172 6.598", "Ga 4.167 0.007 6.598", "Ga 0.002 4.172 6.597", "As 2.167 -0.076 8.070", "As 6.332 4.089 8.070", "As 6.166 0.090 8.070", "As 2.001 4.255 8.070", "In 2.083 2.090 9.542", "In 6.249 6.254 9.542", "Ga 2.084 6.254 9.541", "Ga 6.249 2.090 9.541", "As 4.250 2.008 11.012", "As 0.085 6.172 11.014", "As 4.083 6.336 11.012", "As -0.082 2.173 11.014", "In 0.002 0.008 12.488", "In 4.167 4.172 12.488", "Ga 4.167 0.007 12.482", "Ga 0.002 4.172 12.487", "As 2.170 -0.073 13.954", "As 6.332 4.090 13.958", "As 6.163 0.089 13.954", "As 2.001 4.256 13.957", "In 2.086 2.090 15.433", "In 6.247 6.256 15.433", "Ga 2.087 6.258 15.429", "Ga 6.246 2.088 15.429", "As 4.251 2.007 16.900", "As 0.088 6.180 16.892", "As 4.082 6.339 16.901", "As -0.084 2.167 16.891", "In 0.001 0.009 18.384", "In 4.167 4.173 18.381", "Ga 4.166 0.008 18.382", "Ga 0.002 4.173 18.355", "As 2.167 -0.073 19.844", "As 6.347 4.095 19.822", "As 6.165 0.092 19.844", "As 1.987 4.253 19.822", "In 2.110 2.102 21.324", "In 6.225 6.246 21.324", "Ga 2.095 6.240 21.314", "Ga 6.239 2.108 21.314", "As 4.269 1.990 22.767", "As 0.081 6.186 22.770", "As 4.066 6.359 22.767", "As -0.076 2.163 22.771", "In 0.002 0.010 24.293", "In 4.168 4.175 24.181", "Zn 4.167 0.010 24.234", "Ga 0.003 4.175 24.232", "As 2.190 -0.089 25.695", "As 6.325 4.099 25.693", "As 6.144 0.110 25.695", "As 2.011 4.250 25.692", "In 2.076 2.066 27.148", "In 6.260 6.284 27.148", "Ga 2.069 6.268 27.150", "Ga 6.267 2.082 27.150", "As 4.256 2.006 28.622", "As 0.086 6.158 28.643", "As 4.080 6.342 28.622", "As -0.080 2.191 28.643", "In 0.003 0.010 30.088", "In 4.169 4.174 30.085", "Al 4.168 0.009 30.085", "Al 0.004 4.174 30.112", "As 2.176 -0.080 31.566", "As 6.333 4.084 31.575", "As 6.160 0.098 31.566", "As 2.004 4.264 31.575", "In 2.087 2.089 33.036", "In 6.249 6.259 33.036", "Al 2.088 6.259 33.038", "Al 6.249 2.088 33.038", "As 4.257 1.999 34.513", "As 0.092 6.167 34.510", "As 4.080 6.347 34.514", "As -0.086 2.180 34.510", "In 0.003 0.009 35.979", "In 4.168 4.173 35.979", "Al 4.168 0.008 35.984", "Al 0.003 4.173 35.980", "As 2.173 -0.082 37.455", "As 6.340 4.083 37.453", "As 6.163 0.098 37.454", "As 1.997 4.263 37.453", "In 2.085 2.091 38.922", "In 6.251 6.255 38.922", "Al 2.085 6.255 38.924", "Al 6.251 2.091 38.924", "As 4.257 2.001 40.395", "As 0.092 6.165 40.396", "As 4.079 6.344 40.395", "As -0.086 2.180 40.396", "In 0.003 0.008 41.865", "In 4.168 4.172 41.865", "Al 4.168 0.008 41.865", "Al 0.003 4.172 41.866", "As 2.174 -0.082 43.337", "As 6.339 4.083 43.338", "As 6.161 0.097 43.337", "As 1.997 4.262 43.338", "In 2.085 2.090 44.807", "In 6.250 6.255 44.807", "Al 2.085 6.255 44.808", "Al 6.250 2.090 44.808", "As 4.256 2.000 46.279", "As 0.092 6.165 46.279", "As 4.079 6.344 46.279", "As -0.086 2.179 46.279", "In 0.003 0.007 47.748", "In 4.167 4.172 47.748", "Al 4.167 0.007 47.750", "Al 0.003 4.172 47.750", "As 2.174 -0.083 49.221", "As 6.339 4.082 49.221", "As 6.161 0.097 49.221", "As 1.996 4.261 49.221", "In 2.085 2.089 50.690", "In 6.250 6.254 50.690", "Al 2.085 6.254 50.692", "Al 6.250 2.089 50.692", "As 4.256 1.999 52.163", "As 0.091 6.164 52.163", "As 4.079 6.344 52.163", "As -0.086 2.179 52.163", "In 0.002 0.007 53.631", "In 4.167 4.172 53.631", "Al 4.167 0.007 53.635", "Al 0.002 4.172 53.635", "As 2.172 -0.083 55.105", "As 6.337 4.081 55.105", "As 6.162 0.097 55.105", "As 1.997 4.262 55.105", "In 2.085 2.089 56.573", "In 6.250 6.254 56.573", "Al 2.085 6.254 56.578", "Al 6.250 2.089 56.578", "As 4.252 2.002 58.046", "As 0.088 6.167 58.046", "As 4.082 6.341 58.046", "As -0.083 2.176 58.046"]}, "run_times": ["r²SCAN relaxation in our DFT code, 24 runs (160 atoms): 363 to 1,058 s each on 16 vCPUs (AMD EPYC, Intel Xeon).", "search of the dopant's sites with the learned potential PET-MAD (160 atoms): 203 s on 16 vCPUs (AMD EPYC).", "r²SCAN single point in our DFT code, 13 runs (2 to 160 atoms): 6 to 150 s each on 16 vCPUs (AMD EPYC, Intel Xeon).", "r²SCAN single point in our DFT code, 19 runs (160 atoms): 230 to 539 s each on 32 vCPUs (AMD EPYC).", "HSE06 single point in our DFT code, 10 runs (160 atoms): 172 to 228 s each on 32 vCPUs (AMD EPYC).", "HSE06 single point in our DFT code, 2 runs (2 atoms): 10 to 11 s each on 16 vCPUs (AMD EPYC).", "r²SCAN relaxation in our DFT code, 4 runs (320 atoms): 137 to 386 s each on 32 vCPUs (AMD EPYC).", "r²SCAN single point in our DFT code, 4 runs (320 atoms): 244 to 949 s each on 60 vCPUs (AMD EPYC, Intel Xeon).", "r²SCAN band edges of a bulk crystal in our DFT code, 4 runs (8 atoms): 7 to 19 s each on 16 vCPUs (AMD EPYC).", "HSE06 band edges of a bulk crystal in our DFT code, 2 runs (8 atoms): 29 to 33 s each on 16 vCPUs (AMD EPYC)."]}